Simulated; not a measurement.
{"series": "Core levels after adsorption of Hf(NEt2)4 on Ru(0001)", "what_changes": "how the surface is ended", "about": "These values are gathered from the members' own records, and the series may have further members that aren't given here. A pair of members is compared in the methods that have both. The methods disagree on it if two put it in opposite orders, each by more than any stated margin, and it's otherwise too close to tell if one is within that margin. Signs are counted likewise. A percentage is null where the mean size is within the margin. Agreement between methods doesn't show that they're right.", "quantities": [{"quantity": "Hf 4f7/2 binding energy from the Fermi level, in eV", "methods_and_checks": ["Plane-wave PAW DFT in VASP 6.6.1, as the difference of total energies with and without a core hole, corrected on a surface for the hole's periodic images. Each functional takes the same structure, which r²SCAN+rVV10 in our DFT code relaxed, mostly from a learned potential's proposal. Each element's binding energies are tied to one measured line, so the functionals' agreement on their size shows little, and it's their changes between members that test them. The runs have a frozen core, and on our test molecules r²SCAN's 2p shifts of Al, Si, P and S were on average 6 to 7% larger than all-electron PySCF's, by up to 0.6 eV, and some metals' were off by as large a share or more. A small shift whose initial- and final-state parts nearly cancel can be off by a larger one. A member with unlike atoms of an element gives the sort that its note names. Unless the quantity names an element, that atom can be of another element from one member to the next, as the one that binds comes first. Outside metals each face has its own zero, its vacuum level, so a change of binding energy between faces includes that of their potentials, and spectra wouldn't show it as it stands. Members can differ in their site and coverage, and their own records have the known errors."], "members": [{"member": "bare Ru(0001)", "note": "4f7/2 of Hf in Hf(NEt2)4, bonded to 4 N, and to 2 Ru of the surface; its sort is unchecked against measurements", "r²SCAN": 15.3, "RPBE": 15.17, "PBEsol": 15.04}, {"member": "Ru(0001), with a quarter layer of O in hcp hollows (2×2)", "note": "4f7/2 of Hf in Hf(NEt2)4, bonded to 4 N, and to O of the surface; its sort is unchecked against measurements", "r²SCAN": 15.24, "RPBE": 15.15, "PBEsol": 14.98}], "agreement": {"margin": 0.1, "all methods": {"on_each_member's_sign": {"agree": 2, "disagree": 0}, "on_each_pair's_order": {"agree": 0, "disagree": 0, "too_close_to_tell": 1}}, "RPBE against r²SCAN": {"on_each_member's_sign": {"agree": 2, "disagree": 0}, "on_each_pair's_order": {"agree": 0, "disagree": 0, "too_close_to_tell": 1}, "mean_difference": -0.11, "mean_absolute_difference_as_percent_of_the_mean_size": 0.7, "mean_absolute_difference_in_changes_between_members_as_percent_of_their_mean_size": null}, "PBEsol against r²SCAN": {"on_each_member's_sign": {"agree": 2, "disagree": 0}, "on_each_pair's_order": {"agree": 0, "disagree": 0, "too_close_to_tell": 1}, "mean_difference": -0.26, "mean_absolute_difference_as_percent_of_the_mean_size": 1.7, "mean_absolute_difference_in_changes_between_members_as_percent_of_their_mean_size": null}}}, {"quantity": "shift from free Hf(NEt2)4's Hf bonded to 4 N, in eV", "methods_and_checks": ["Plane-wave PAW DFT in VASP 6.6.1, as the difference of total energies with and without a core hole, corrected on a surface for the hole's periodic images. Each functional takes the same structure, which r²SCAN+rVV10 in our DFT code relaxed, mostly from a learned potential's proposal. Each element's binding energies are tied to one measured line, so the functionals' agreement on their size shows little, and it's their changes between members that test them. The runs have a frozen core, and on our test molecules r²SCAN's 2p shifts of Al, Si, P and S were on average 6 to 7% larger than all-electron PySCF's, by up to 0.6 eV, and some metals' were off by as large a share or more. A small shift whose initial- and final-state parts nearly cancel can be off by a larger one. A member with unlike atoms of an element gives the sort that its note names. Unless the quantity names an element, that atom can be of another element from one member to the next, as the one that binds comes first. Outside metals each face has its own zero, its vacuum level, so a change of binding energy between faces includes that of their potentials, and spectra wouldn't show it as it stands. Members can differ in their site and coverage, and their own records have the known errors."], "members": [{"member": "bare Ru(0001)", "note": "4f7/2 of Hf in Hf(NEt2)4, bonded to 4 N, and to 2 Ru of the surface; counted from free Hf(NEt2)4's Hf bonded to 4 N; its sort is unchecked against measurements", "r²SCAN": 0.29, "RPBE": 0.2, "PBEsol": 0.44}, {"member": "Ru(0001), with a quarter layer of O in hcp hollows (2×2)", "note": "4f7/2 of Hf in Hf(NEt2)4, bonded to 4 N, and to O of the surface; counted from free Hf(NEt2)4's Hf bonded to 4 N; its sort is unchecked against measurements", "r²SCAN": 0.4, "RPBE": 0.33, "PBEsol": 0.5}], "agreement": {"margin": 0.1, "all methods": {"on_each_member's_sign": {"agree": 2, "disagree": 0}, "on_each_pair's_order": {"agree": 0, "disagree": 0, "too_close_to_tell": 1}}, "RPBE against r²SCAN": {"on_each_member's_sign": {"agree": 2, "disagree": 0}, "on_each_pair's_order": {"agree": 1, "disagree": 0}, "mean_difference": -0.08, "mean_absolute_difference_as_percent_of_the_mean_size": 23.2, "mean_absolute_difference_in_changes_between_members_as_percent_of_their_mean_size": 18.2}, "PBEsol against r²SCAN": {"on_each_member's_sign": {"agree": 2, "disagree": 0}, "on_each_pair's_order": {"agree": 0, "disagree": 0, "too_close_to_tell": 1}, "mean_difference": 0.125, "mean_absolute_difference_as_percent_of_the_mean_size": 36.2, "mean_absolute_difference_in_changes_between_members_as_percent_of_their_mean_size": 45.5}}}, {"quantity": "N 1s binding energy from the Fermi level, in eV", "methods_and_checks": ["Plane-wave PAW DFT in VASP 6.6.1, as the difference of total energies with and without a core hole, corrected on a surface for the hole's periodic images. Each functional takes the same structure, which r²SCAN+rVV10 in our DFT code relaxed, mostly from a learned potential's proposal. Each element's binding energies are tied to one measured line, so the functionals' agreement on their size shows little, and it's their changes between members that test them. The runs have a frozen core, and on our test molecules r²SCAN's 2p shifts of Al, Si, P and S were on average 6 to 7% larger than all-electron PySCF's, by up to 0.6 eV, and some metals' were off by as large a share or more. A small shift whose initial- and final-state parts nearly cancel can be off by a larger one. A member with unlike atoms of an element gives the sort that its note names. Unless the quantity names an element, that atom can be of another element from one member to the next, as the one that binds comes first. Outside metals each face has its own zero, its vacuum level, so a change of binding energy between faces includes that of their potentials, and spectra wouldn't show it as it stands. Members can differ in their site and coverage, and their own records have the known errors."], "members": [{"member": "bare Ru(0001)", "note": "1s of N in Hf(NEt2)4, bonded to 2 C and Hf, and to Ru of the surface; its sort is unchecked against measurements", "r²SCAN": 398.51, "RPBE": 398.53, "PBEsol": 398.67}, {"member": "Ru(0001), with a quarter layer of O in hcp hollows (2×2)", "note": "1s of N in Hf(NEt2)4, bonded to 2 C and Hf; the mean of 1 at 397.05 and 3 at 397.22 in r²SCAN; its own record has a doubt; its sort is unchecked against measurements", "r²SCAN": 397.18, "RPBE": 397.25, "PBEsol": 397.4}], "agreement": {"margin": 0.1, "all methods": {"on_each_member's_sign": {"agree": 2, "disagree": 0}, "on_each_pair's_order": {"agree": 1, "disagree": 0}}, "RPBE against r²SCAN": {"on_each_member's_sign": {"agree": 2, "disagree": 0}, "on_each_pair's_order": {"agree": 1, "disagree": 0}, "mean_difference": 0.045, "mean_absolute_difference_as_percent_of_the_mean_size": 0.0, "mean_absolute_difference_in_changes_between_members_as_percent_of_their_mean_size": 3.8}, "PBEsol against r²SCAN": {"on_each_member's_sign": {"agree": 2, "disagree": 0}, "on_each_pair's_order": {"agree": 1, "disagree": 0}, "mean_difference": 0.19, "mean_absolute_difference_as_percent_of_the_mean_size": 0.0, "mean_absolute_difference_in_changes_between_members_as_percent_of_their_mean_size": 4.5}}}, {"quantity": "shift from free Hf(NEt2)4's N bonded to 2 C and Hf, in eV", "methods_and_checks": ["Plane-wave PAW DFT in VASP 6.6.1, as the difference of total energies with and without a core hole, corrected on a surface for the hole's periodic images. Each functional takes the same structure, which r²SCAN+rVV10 in our DFT code relaxed, mostly from a learned potential's proposal. Each element's binding energies are tied to one measured line, so the functionals' agreement on their size shows little, and it's their changes between members that test them. The runs have a frozen core, and on our test molecules r²SCAN's 2p shifts of Al, Si, P and S were on average 6 to 7% larger than all-electron PySCF's, by up to 0.6 eV, and some metals' were off by as large a share or more. A small shift whose initial- and final-state parts nearly cancel can be off by a larger one. A member with unlike atoms of an element gives the sort that its note names. Unless the quantity names an element, that atom can be of another element from one member to the next, as the one that binds comes first. Outside metals each face has its own zero, its vacuum level, so a change of binding energy between faces includes that of their potentials, and spectra wouldn't show it as it stands. Members can differ in their site and coverage, and their own records have the known errors."], "members": [{"member": "bare Ru(0001)", "note": "1s of N in Hf(NEt2)4, bonded to 2 C and Hf, and to Ru of the surface; counted from free Hf(NEt2)4's N bonded to 2 C and Hf; its sort is unchecked against measurements", "r²SCAN": 1.01, "RPBE": 0.92, "PBEsol": 1.11}, {"member": "Ru(0001), with a quarter layer of O in hcp hollows (2×2)", "note": "1s of N in Hf(NEt2)4, bonded to 2 C and Hf; the mean of 1 at -0.29 and 3 at -0.11 in r²SCAN; counted from free Hf(NEt2)4's N bonded to 2 C and Hf; its own record has a doubt; its sort is unchecked against measurements", "r²SCAN": -0.16, "RPBE": -0.21, "PBEsol": -0.03}], "agreement": {"margin": 0.1, "all methods": {"on_each_member's_sign": {"agree": 1, "disagree": 0, "too_close_to_tell": 1}, "on_each_pair's_order": {"agree": 1, "disagree": 0}}, "RPBE against r²SCAN": {"on_each_member's_sign": {"agree": 2, "disagree": 0}, "on_each_pair's_order": {"agree": 1, "disagree": 0}, "mean_difference": -0.07, "mean_absolute_difference_as_percent_of_the_mean_size": 12.0, "mean_absolute_difference_in_changes_between_members_as_percent_of_their_mean_size": 3.4}, "PBEsol against r²SCAN": {"on_each_member's_sign": {"agree": 1, "disagree": 0, "too_close_to_tell": 1}, "on_each_pair's_order": {"agree": 1, "disagree": 0}, "mean_difference": 0.115, "mean_absolute_difference_as_percent_of_the_mean_size": 19.7, "mean_absolute_difference_in_changes_between_members_as_percent_of_their_mean_size": 2.6}}}, {"quantity": "C 1s binding energy from the Fermi level, in eV", "methods_and_checks": ["Plane-wave PAW DFT in VASP 6.6.1, as the difference of total energies with and without a core hole, corrected on a surface for the hole's periodic images. Each functional takes the same structure, which r²SCAN+rVV10 in our DFT code relaxed, mostly from a learned potential's proposal. Each element's binding energies are tied to one measured line, so the functionals' agreement on their size shows little, and it's their changes between members that test them. The runs have a frozen core, and on our test molecules r²SCAN's 2p shifts of Al, Si, P and S were on average 6 to 7% larger than all-electron PySCF's, by up to 0.6 eV, and some metals' were off by as large a share or more. A small shift whose initial- and final-state parts nearly cancel can be off by a larger one. A member with unlike atoms of an element gives the sort that its note names. Unless the quantity names an element, that atom can be of another element from one member to the next, as the one that binds comes first. Outside metals each face has its own zero, its vacuum level, so a change of binding energy between faces includes that of their potentials, and spectra wouldn't show it as it stands. Members can differ in their site and coverage, and their own records have the known errors."], "members": [{"member": "bare Ru(0001)", "note": "1s of C in Hf(NEt2)4, bonded to 2 H, N and C; its sort is unchecked against measurements", "r²SCAN": 285.57, "RPBE": 285.52, "PBEsol": 285.49}, {"member": "Ru(0001), with a quarter layer of O in hcp hollows (2×2)", "note": "1s of C in Hf(NEt2)4, bonded to 2 H, N and C; the mean of 5 at 285.42 and 3 at 285.14 in r²SCAN; its own record has a doubt; its sort is unchecked against measurements", "r²SCAN": 285.31, "RPBE": 285.35, "PBEsol": 285.35}], "agreement": {"margin": 0.1, "all methods": {"on_each_member's_sign": {"agree": 2, "disagree": 0}, "on_each_pair's_order": {"agree": 1, "disagree": 0}}, "RPBE against r²SCAN": {"on_each_member's_sign": {"agree": 2, "disagree": 0}, "on_each_pair's_order": {"agree": 1, "disagree": 0}, "mean_difference": -0.005, "mean_absolute_difference_as_percent_of_the_mean_size": 0.0, "mean_absolute_difference_in_changes_between_members_as_percent_of_their_mean_size": 34.6}, "PBEsol against r²SCAN": {"on_each_member's_sign": {"agree": 2, "disagree": 0}, "on_each_pair's_order": {"agree": 1, "disagree": 0}, "mean_difference": -0.02, "mean_absolute_difference_as_percent_of_the_mean_size": 0.0, "mean_absolute_difference_in_changes_between_members_as_percent_of_their_mean_size": 46.2}}}, {"quantity": "shift from free Hf(NEt2)4's C bonded to 2 H, N and C, in eV", "methods_and_checks": ["Plane-wave PAW DFT in VASP 6.6.1, as the difference of total energies with and without a core hole, corrected on a surface for the hole's periodic images. Each functional takes the same structure, which r²SCAN+rVV10 in our DFT code relaxed, mostly from a learned potential's proposal. Each element's binding energies are tied to one measured line, so the functionals' agreement on their size shows little, and it's their changes between members that test them. The runs have a frozen core, and on our test molecules r²SCAN's 2p shifts of Al, Si, P and S were on average 6 to 7% larger than all-electron PySCF's, by up to 0.6 eV, and some metals' were off by as large a share or more. A small shift whose initial- and final-state parts nearly cancel can be off by a larger one. A member with unlike atoms of an element gives the sort that its note names. Unless the quantity names an element, that atom can be of another element from one member to the next, as the one that binds comes first. Outside metals each face has its own zero, its vacuum level, so a change of binding energy between faces includes that of their potentials, and spectra wouldn't show it as it stands. Members can differ in their site and coverage, and their own records have the known errors."], "members": [{"member": "bare Ru(0001)", "note": "1s of C in Hf(NEt2)4, bonded to 2 H, N and C; counted from free Hf(NEt2)4's C bonded to 2 H, N and C (the mean of 8 such atoms, at 290.67 eV in r²SCAN, which lie from 290.57 to 290.90); its sort is unchecked against measurements", "r²SCAN": -0.05, "RPBE": -0.19, "PBEsol": -0.02}, {"member": "Ru(0001), with a quarter layer of O in hcp hollows (2×2)", "note": "1s of C in Hf(NEt2)4, bonded to 2 H, N and C; the mean of 5 at -0.04 and 3 at -0.32 in r²SCAN; counted from free Hf(NEt2)4's C bonded to 2 H, N and C (the mean of 8 such atoms, at 290.67 eV in r²SCAN, which lie from 290.57 to 290.90); its own record has a doubt; its sort is unchecked against measurements", "r²SCAN": -0.14, "RPBE": -0.21, "PBEsol": -0.04}], "agreement": {"margin": 0.1, "all methods": {"on_each_member's_sign": {"agree": 0, "disagree": 0, "too_close_to_tell": 2}, "on_each_pair's_order": {"agree": 0, "disagree": 0, "too_close_to_tell": 1}}, "RPBE against r²SCAN": {"on_each_member's_sign": {"agree": 1, "disagree": 0, "too_close_to_tell": 1}, "on_each_pair's_order": {"agree": 0, "disagree": 0, "too_close_to_tell": 1}, "mean_difference": -0.105, "mean_absolute_difference_as_percent_of_the_mean_size": null, "mean_absolute_difference_in_changes_between_members_as_percent_of_their_mean_size": null}, "PBEsol against r²SCAN": {"on_each_member's_sign": {"agree": 0, "disagree": 0, "too_close_to_tell": 2}, "on_each_pair's_order": {"agree": 0, "disagree": 0, "too_close_to_tell": 1}, "mean_difference": 0.065, "mean_absolute_difference_as_percent_of_the_mean_size": null, "mean_absolute_difference_in_changes_between_members_as_percent_of_their_mean_size": null}}}, {"quantity": "shift from free Hf(NEt2)4's C bonded to 3 H and C, in eV", "methods_and_checks": ["Plane-wave PAW DFT in VASP 6.6.1, as the difference of total energies with and without a core hole, corrected on a surface for the hole's periodic images. Each functional takes the same structure, which r²SCAN+rVV10 in our DFT code relaxed, mostly from a learned potential's proposal. Each element's binding energies are tied to one measured line, so the functionals' agreement on their size shows little, and it's their changes between members that test them. The runs have a frozen core, and on our test molecules r²SCAN's 2p shifts of Al, Si, P and S were on average 6 to 7% larger than all-electron PySCF's, by up to 0.6 eV, and some metals' were off by as large a share or more. A small shift whose initial- and final-state parts nearly cancel can be off by a larger one. A member with unlike atoms of an element gives the sort that its note names. Unless the quantity names an element, that atom can be of another element from one member to the next, as the one that binds comes first. Outside metals each face has its own zero, its vacuum level, so a change of binding energy between faces includes that of their potentials, and spectra wouldn't show it as it stands. Members can differ in their site and coverage, and their own records have the known errors."], "members": [{"member": "bare Ru(0001)", "note": "1s of C in Hf(NEt2)4, bonded to 3 H and C; counted from free Hf(NEt2)4's C bonded to 3 H and C; its sort is unchecked against measurements", "r²SCAN": -0.23, "RPBE": -0.39, "PBEsol": -0.21}, {"member": "Ru(0001), with a quarter layer of O in hcp hollows (2×2)", "note": "1s of C in Hf(NEt2)4, bonded to 3 H and C; counted from free Hf(NEt2)4's C bonded to 3 H and C; its own record has a doubt; its sort is unchecked against measurements. With a hole in every cell the work function is under 2 eV, so the species probably draws too many electrons.", "r²SCAN": 0.14, "RPBE": 0.2, "PBEsol": 0.36}], "agreement": {"margin": 0.1, "all methods": {"on_each_member's_sign": {"agree": 2, "disagree": 0}, "on_each_pair's_order": {"agree": 1, "disagree": 0}}, "RPBE against r²SCAN": {"on_each_member's_sign": {"agree": 2, "disagree": 0}, "on_each_pair's_order": {"agree": 1, "disagree": 0}, "mean_difference": -0.05, "mean_absolute_difference_as_percent_of_the_mean_size": 59.5, "mean_absolute_difference_in_changes_between_members_as_percent_of_their_mean_size": 59.5}, "PBEsol against r²SCAN": {"on_each_member's_sign": {"agree": 2, "disagree": 0}, "on_each_pair's_order": {"agree": 1, "disagree": 0}, "mean_difference": 0.12, "mean_absolute_difference_as_percent_of_the_mean_size": 64.9, "mean_absolute_difference_in_changes_between_members_as_percent_of_their_mean_size": 54.1}}}, {"quantity": "shift from the substrate's own line, of a surface atom that the species has changed, in eV", "methods_and_checks": ["Plane-wave PAW DFT in VASP 6.6.1, as the difference of total energies with and without a core hole, corrected on a surface for the hole's periodic images. Each functional takes the same structure, which r²SCAN+rVV10 in our DFT code relaxed, mostly from a learned potential's proposal. Each element's binding energies are tied to one measured line, so the functionals' agreement on their size shows little, and it's their changes between members that test them. The runs have a frozen core, and on our test molecules r²SCAN's 2p shifts of Al, Si, P and S were on average 6 to 7% larger than all-electron PySCF's, by up to 0.6 eV, and some metals' were off by as large a share or more. A small shift whose initial- and final-state parts nearly cancel can be off by a larger one. A member with unlike atoms of an element gives the sort that its note names. Unless the quantity names an element, that atom can be of another element from one member to the next, as the one that binds comes first. Outside metals each face has its own zero, its vacuum level, so a change of binding energy between faces includes that of their potentials, and spectra wouldn't show it as it stands. Members can differ in their site and coverage, and their own records have the known errors."], "members": [{"member": "bare Ru(0001)", "note": "3d5/2 of surface Ru bonded to 9 Ru, and to N of the species; its sort is unchecked against measurements", "r²SCAN": -0.24, "RPBE": -0.23, "PBEsol": -0.2}, {"member": "Ru(0001), with a quarter layer of O in hcp hollows (2×2)", "note": "3d5/2 of surface Ru bonded to H and 9 Ru; its sort is unchecked against measurements", "r²SCAN": -0.42, "RPBE": -0.4, "PBEsol": -0.37}], "agreement": {"margin": 0.1, "all methods": {"on_each_member's_sign": {"agree": 2, "disagree": 0}, "on_each_pair's_order": {"agree": 1, "disagree": 0}}, "RPBE against r²SCAN": {"on_each_member's_sign": {"agree": 2, "disagree": 0}, "on_each_pair's_order": {"agree": 1, "disagree": 0}, "mean_difference": 0.015, "mean_absolute_difference_as_percent_of_the_mean_size": 4.5, "mean_absolute_difference_in_changes_between_members_as_percent_of_their_mean_size": 5.6}, "PBEsol against r²SCAN": {"on_each_member's_sign": {"agree": 2, "disagree": 0}, "on_each_pair's_order": {"agree": 1, "disagree": 0}, "mean_difference": 0.045, "mean_absolute_difference_as_percent_of_the_mean_size": 13.6, "mean_absolute_difference_in_changes_between_members_as_percent_of_their_mean_size": 5.6}}}]}